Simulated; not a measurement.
{"formula": "Mn5Si3O12", "space_group": "I4_1/acd", "property": "the elastic constants, and the bulk, shear and Young's moduli", "method": {"name": "small strains, starting from the crystal as relaxed in RPBE", "program": "our DFT code", "run_in": "RPBE", "as_run": ["Our DFT code strained the relaxed crystal, in RPBE."], "in_general": "The cell is strained slightly along each independent direction, its atoms are relaxed, and the elastic constants are read from the stresses, in the ground state's own method and magnetic order. The moduli are Hill's means for a dense polycrystal at 0 K. They say how a perfect crystal gives at first, and nothing of when it yields or breaks. Our DFT code, VASP or ABINIT gives the forces and stresses, and our own scripts fit the constants to them. Outside our DFT code they also relax the atoms, and they correct VASP's stress for its cutoff."}, "notes": ["Our DFT code strained the relaxed crystal, in RPBE."], "caution": "Some of these results are doubtful; see the notes after them.", "values": {"bulk_modulus_in_GPa": null, "shear_modulus_in_GPa": null, "Young's_modulus_in_GPa": null}, "structure": {"origin_choice": 2, "cell": {"a": 11.758, "c": 12.734}, "sites": [["Mn", "8b", 0, 0.25, 0.125], ["Mn", "16c", 0, 0, 0], ["Mn", "16e", 0.121, 0, 0.25], ["Si", "8a", 0, 0.25, 0.375], ["Si", "16e", 0.3763, 0, 0.25], ["O", "32g", 0.0343, 0.0576, 0.6644], ["O", "32g", 0.0487, 0.1524, 0.9585], ["O", "32g", 0.1554, 0.0315, 0.4542]], "relaxed_in": "RPBE", "starting_structure": "a measured one from the Crystallography Open Database"}, "notes_on_the_results": {"notes": ["Stiffness: a strain of about 1% moves atoms by up to 0.17 Å, too far for the stresses to be taken as linear in it, so there are no reliable elastic constants. The crystal is very soft along that motion, or unstable. Atoms of the site Mn3 move furthest, one of them roughly along [101], under the strain ε₃ = +1%, ε₆ = +1.5% (x along a and y in the plane of a and b).", "A linear fit to the stresses all the same gives, in GPa, C₁₁ = 220, C₁₂ = 103, C₁₃ = 77.7, C₃₃ = 130, C₄₄ = 41.0, C₆₆ = 27.3 (atoms relaxed under strains of about 1%, x along a and y in the plane of a and b). Hill's mean of those gives a bulk modulus of 115 GPa and a shear modulus of 41.1 GPa. These numbers may be far off, and don't count as results."]}, "run_times": {"this_calculation": ["Our DFT code, RPBE relaxation in a fixed cell for the elastic constants, 5 runs (80 atoms, 4×4×4 k-mesh, spin-polarised): from 2.8 min (4 steps) to 20 min (8 steps) on 16 vCPUs, summing to 48 min."]}}